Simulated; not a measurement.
{"formula": "Cs2ZrO3", "space_group": "Cmcm", "property": "spin–orbit splittings at the band edges", "method": {"name": "r²SCAN with spin–orbit coupling", "program": "dft", "known_error": "In our tests on 11 semiconductors with no atom heavier than tellurium, r²SCAN's split-off energies were typically 5% under the measured ones (in Carrier and Wei, arXiv:cond-mat/0403409), while its gaps are usually too narrow, and its spin splittings have had only one test against measurement (Sakano et al., arXiv:1205.3005)."}, "notes": ["The bands, and so the gap, were made self-consistent with spin–orbit coupling, with no atom moved.", "The crystal has an inversion, which with time reversal keeps every level twofold, so no band's spins are split.", "Coordinates of k are in the reciprocal axes of the conventional cell.", "The remaining notes are on the crystal's structure and ground state.", "The gap in r²SCAN is typically 20 to 30% too narrow, by our tests."], "structure": {"cell": {"a": 11.35, "b": 7.73, "c": 5.954}, "sites": [["Cs", "8g", 0.1632, 0.1459, 0.25], ["Zr", "4c", 0, 0.5833, 0.25], ["O", "4c", 0, 0.8313, 0.25], ["O", "8e", 0.3824, 0, 0]], "relaxed_in": "r²SCAN", "starting_structure": "a calculated one from the Materials Project"}, "values": {"r²SCAN_gap_without_the_coupling_eV": 4.44, "r²SCAN_gap_with_the_coupling_eV": 4.43, "valence_top_at": "zone-boundary point k = (1, 0, 0)", "conduction_bottom_at": "zone-boundary point k = (1, 0, 0)", "valence_spin_splitting_meV": 0, "valence_spin_splitting_coefficient_α_eV_Å": 0, "conduction_spin_splitting_meV": 0, "conduction_spin_splitting_coefficient_α_eV_Å": 0}, "ground_state": {"method": "r²SCAN", "program": "dft", "energy_above_hull_meV_per_atom": 0, "magnetic_order": "none"}, "notes_on_the_results": {"notes": ["Without the coupling, neither edge is a threefold level that lies clear of the other bands, so no split-off energy is given."]}, "run_times": {"this_property": ["r²SCAN+SOC single point with band energies (12 atoms, 36 k-points, with a search for the band edges over many further k-points): 14 s on 16 vCPUs (AMD EPYC)."]}}